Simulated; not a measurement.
{"material": "amorphous SiO₂/largely crystalline HfO₂ with an oxide layer of 75% Ge and 25% In", "family": "dipole layers between amorphous silica and largely crystalline hafnia", "design": {"dopant": "In", "codopant": "Ge", "share": 75}, "added_cations_1e14_per_cm2": {"Ge": 5.44, "In": 1.81}, "method": "Learned potentials made this structure. NEP89 quenched the two films, and PET-MAD relaxed them, and then, with every mass set to 25 u, melted the middle of the stack at 5000 K, held it at 3200 K for 4.5 ps, cooled it to 1400 K in 9 ps and then to 100 K, and relaxed it. r²SCAN at 500 eV (PAW, Γ point, dipole correction) then relaxed it for up to 12 steps, towards 0.12 eV/Å. Atoms tagged 0 stayed where the potentials put them, and those tagged 2 moved as one body. The undoped stacks' and crystalline oxides' values were calculated beforehand in the DFT code, with the same PAW files. A threshold shift is the vacuum step of a blank, which is the same stack with a layer of HfO₂, less this stack's.", "check_against_measurements": "This method missed its check: for six elements, differences between mean shifts were 0.32 V off, where 0.25 was allowed and predicting no change gives 0.44. That supports a large change's direction, and not its size. The other quantities are unchecked. No measured shift was compared for Ge. No measured shift was compared for In.", "limits": "There is no silicon channel, gate metal or fixed charge, and the layer was put at the interface by hand. The potentials have no explicit long-range electrostatics. PET-MAD's energies favour large dipoles more than r²SCAN's do, so it probably exaggerates differences between layers. The slab's free faces can set its gap. The melt's height is fixed by an assumed volume for each oxide, which the added thickness mostly repeats.", "note": "This is one small glass. Its step scatters from glass to glass by 0.6 to 1.2 V, depending on the layer, so only the mean of many is a prediction. A state's shares are as the DFT code divides it among the atoms, and another division would give other shares.", "zero_of_the_shifts": "The blank only adds HfO₂ to HfO₂, which should shift nothing, yet its vacuum step lies 0.26 ± 0.05 V from that of the stack with no layer, for an unknown cause. So the zero of these shifts is unsure by about that much, and those from the blank were mostly more negative than the measured ones. This layer's mean shift is negative from the blank and positive from the stack with no layer, so the calculation doesn't show which way it moves a threshold.", "threshold_shift_of_all_cells_V": {"mean": -0.107, "standard_error": 0.071, "cells": 124, "mean_from_the_stack_with_no_layer": 0.168}, "r2SCAN": {"vacuum_step_hafnia_less_silica_eV": -0.863, "slab_gap_eV": 3.867, "highest_filled_state_shares": {"O": 0.96, "Si": 0.01, "Hf": 0.02, "Ge": 0.01, "In": 0.0}, "lowest_empty_state_shares": {"O": 0.57, "Si": 0.01, "Hf": 0.18, "Ge": 0.06, "In": 0.18}, "threshold_shift_V": 0.409, "largest_force_left_eV_per_angstrom": 0.083, "dopants": {"Ge": {"effective_coordination_number": 4.23, "oxygen_bond_angstrom": 1.784, "share_of_its_oxygens_on_Si": 0.41, "share_of_its_oxygens_on_Hf": 0.5}, "In": {"effective_coordination_number": 4.15, "oxygen_bond_angstrom": 2.084, "share_of_its_oxygens_on_Si": 0.3, "share_of_its_oxygens_on_Hf": 0.6}}, "Si_O_Si_bridges": 40, "oxygens_on_one_Si": 16, "O_O_bonds": 0}, "structure_from_the_learned_potentials": {"cell_angstrom": [10.5, 10.5, 29.0], "elements": "O O Si Si Si O O O Si O O Si O O Si O Si O Si Si O O O O O Si O Si O O O O Si O Si Si O O Si O O O O Si O O O O O O Si O O Si O O O O O O Si O Si O Si Si O O O Si Si O O O O O O O Hf O O Hf O Hf O Hf Hf O Hf O Hf Hf O O Hf O O O Hf O O O O O O Hf O O Hf O O Hf O O Hf O Hf O Hf O Hf Hf Hf O Hf O Hf O O O Hf O O O O O O O O O Hf O O Hf O O Ge O O In O In O O Ge Ge O O O O Ge O Ge O O O Ge", "tags": "11100011100110011011101000011110000000100010011110101111001111101011100022111121112122111221121122212221122111211111211112212211121212112211111211111111111111111111111", "positions_angstrom": [[3.746, 0.507, 10.102], [6.4, 0.979, 10.637], [3.25, 8.51, 14.206], [5.177, 0.056, 6.751], [10.236, 8.836, 7.137], [8.065, 0.122, 8.45], [1.952, 4.279, 11.711], [9.068, 0.508, 10.697], [4.619, 2.744, 14.482], [1.141, 4.42, 7.53], [4.697, 5.555, 5.57], [0.976, 3.146, 11.035], [8.154, 2.425, 12.079], [2.021, 5.082, 5.166], [1.091, 3.98, 5.964], [1.273, 0.04, 10.466], [7.74, 0.933, 11.575], [6.965, 6.523, 6.714], [8.943, 9.867, 9.554], [4.799, 4.093, 9.244], [1.192, 6.171, 9.516], [5.476, 10.496, 8.314], [7.892, 6.632, 9.122], [4.266, 1.364, 6.352], [8.49, 2.088, 6.721], [3.159, 6.142, 5.696], [2.283, 10.496, 5.38], [5.199, 0.987, 9.565], [3.479, 9.904, 15.054], [1.917, 2.468, 9.922], [3.145, 6.954, 11.158], [9.384, 10.019, 6.341], [2.674, 8.983, 5.894], [4.204, 9.258, 6.471], [2.622, 1.268, 6.364], [8.585, 3.684, 6.377], [8.774, 4.814, 7.558], [2.877, 6.382, 7.283], [2.287, 0.952, 9.556], [6.706, 0.15, 6.144], [2.934, 7.616, 5.012], [1.292, 8.655, 6.725], [10.144, 3.569, 18.353], [8.154, 0.487, 6.872], [1.854, 2.555, 5.785], [8.028, 8.801, 10.342], [3.289, 4.696, 9.172], [4.512, 3.387, 12.985], [6.882, 4.238, 13.205], [9.471, 7.399, 6.944], [5.506, 4.504, 12.361], [7.084, 4.106, 5.786], [5.667, 7.655, 10.69], [8.172, 3.281, 13.455], [4.234, 8.514, 12.88], [7.419, 0.029, 12.856], [10.009, 3.853, 5.531], [5.543, 4.683, 7.934], [0.501, 2.018, 12.101], [9.685, 7.334, 14.124], [7.264, 7.398, 10.447], [5.048, 6.011, 12.712], [0.923, 0.44, 12.02], [2.164, 1.002, 7.924], [4.566, 7.302, 11.861], [2.068, 5.464, 8.346], [5.503, 4.412, 10.707], [4.931, 2.5, 9.051], [8.213, 2.266, 14.747], [8.352, 6.4, 7.576], [6.032, 5.204, 6.46], [10.206, 9.215, 8.717], [9.407, 3.365, 22.343], [1.901, 10.225, 21.725], [9.493, 1.631, 20.289], [5.215, 4.211, 19.157], [7.772, 4.456, 20.311], [4.438, 1.75, 17.531], [3.343, 8.626, 22.173], [10.373, 9.974, 12.779], [7.486, 0.748, 16.799], [6.652, 9.792, 17.84], [9.985, 8.709, 23.988], [5.83, 3.641, 20.986], [1.931, 1.63, 23.65], [3.112, 1.589, 21.987], [7.078, 0.178, 14.788], [5.027, 5.678, 21.205], [4.305, 3.745, 17.436], [4.16, 3.407, 22.139], [8.718, 1.446, 22.139], [9.688, 10.294, 19.676], [0.319, 8.479, 16.237], [6.842, 4.781, 22.884], [5.905, 0.034, 21.143], [2.186, 1.868, 20.031], [9.798, 7.059, 22.102], [7.244, 7.772, 23.914], [5.969, 6.645, 22.963], [4.188, 5.881, 17.466], [9.912, 10.2, 21.848], [1.536, 3.581, 21.85], [2.012, 8.677, 23.803], [6.878, 1.989, 21.466], [3.842, 7.362, 15.159], [0.658, 6.952, 23.563], [1.755, 6.841, 21.864], [1.523, 5.254, 14.694], [4.418, 6.427, 19.41], [2.653, 5.171, 20.08], [1.924, 5.056, 23.872], [0.953, 4.626, 16.53], [1.076, 6.028, 18.063], [4.994, 3.87, 15.588], [9.057, 2.187, 16.733], [2.133, 10.1, 17.976], [8.751, 5.269, 22.104], [9.755, 5.555, 15.792], [1.253, 3.687, 19.704], [3.082, 2.294, 14.931], [1.032, 6.825, 19.835], [3.055, 5.202, 22.164], [0.543, 3.414, 23.544], [3.11, 7.817, 20.082], [8.414, 8.568, 22.51], [9.927, 1.448, 23.831], [3.534, 0.77, 18.863], [10.381, 5.205, 20.418], [8.263, 8.613, 17.661], [7.411, 10.362, 22.507], [5.361, 7.188, 16.343], [9.948, 5.239, 23.884], [7.732, 3.363, 17.632], [5.428, 8.417, 21.726], [7.532, 7.004, 21.377], [5.56, 1.439, 14.504], [3.973, 6.792, 23.225], [4.339, 0.049, 22.411], [7.715, 9.828, 19.872], [5.982, 9.208, 16.056], [8.821, 7.34, 16.111], [5.884, 7.575, 18.458], [7.052, 6.651, 15.619], [0.719, 10.298, 23.437], [8.81, 9.413, 15.018], [8.588, 6.04, 18.105], [0.814, 10.018, 16.878], [10.203, 3.821, 10.31], [7.743, 6.458, 11.657], [9.182, 5.211, 11.218], [9.424, 4.38, 13.303], [7.945, 7.468, 19.4], [2.349, 0.449, 12.822], [5.13, 10.034, 19.205], [2.494, 0.731, 14.522], [10.498, 5.73, 14.002], [1.671, 8.35, 13.883], [10.167, 8.302, 19.674], [0.146, 2.931, 15.921], [4.677, 1.632, 20.449], [1.772, 5.932, 11.187], [0.915, 0.327, 15.28], [8.589, 4.404, 18.741], [0.344, 6.296, 12.168], [10.073, 0.492, 17.752], [2.325, 3.622, 17.818], [10.48, 8.99, 14.261]]}, "structure_after_r2SCAN": {"cell_angstrom": [10.5, 10.5, 29.0], "elements": "O O Si Si Si O O O Si O O Si O O Si O Si O Si Si O O O O O Si O Si O O O O Si O Si Si O O Si O O O O Si O O O O O O Si O O Si O O O O O O Si O Si O Si Si O O O Si Si O O O O O O O Hf O O Hf O Hf O Hf Hf O Hf O Hf Hf O O Hf O O O Hf O O O O O O Hf O O Hf O O Hf O O Hf O Hf O Hf O Hf Hf Hf O Hf O Hf O O O Hf O O O O O O O O O Hf O O Hf O O Ge O O In O In O O Ge Ge O O O O Ge O Ge O O O Ge", "tags": "11100011100110011011101000011110000000100010011110101111001111101011100022111121112122111221121122212221122111211111211112212211121212112211111211111111111111111111111", "positions_angstrom": [[3.768, 0.51, 10.098], [6.432, 1.06, 10.601], [3.337, 8.683, 14.099], [5.177, 0.056, 6.751], [10.236, 8.836, 7.137], [8.065, 0.122, 8.45], [1.972, 4.398, 11.673], [9.098, 0.615, 10.646], [4.689, 2.95, 14.447], [1.141, 4.42, 7.53], [4.697, 5.555, 5.57], [1.032, 3.245, 10.987], [8.193, 2.602, 11.982], [2.021, 5.082, 5.166], [1.091, 3.98, 5.964], [1.269, 0.113, 10.43], [7.786, 1.088, 11.517], [6.965, 6.523, 6.714], [8.974, 9.914, 9.559], [4.796, 4.112, 9.241], [1.201, 6.234, 9.476], [5.476, 10.496, 8.314], [7.929, 6.687, 9.112], [4.266, 1.364, 6.352], [8.49, 2.088, 6.721], [3.159, 6.142, 5.696], [2.283, 10.496, 5.38], [5.21, 1.011, 9.557], [3.596, 10.091, 14.911], [2.001, 2.517, 9.93], [3.178, 7.053, 11.056], [9.384, 10.019, 6.341], [2.674, 8.983, 5.894], [4.204, 9.258, 6.471], [2.622, 1.268, 6.364], [8.585, 3.684, 6.377], [8.774, 4.814, 7.558], [2.877, 6.382, 7.283], [2.323, 0.992, 9.548], [6.706, 0.15, 6.144], [2.934, 7.616, 5.012], [1.292, 8.655, 6.725], [10.327, 3.943, 18.292], [8.154, 0.487, 6.872], [1.854, 2.555, 5.785], [8.099, 8.852, 10.391], [3.286, 4.714, 9.173], [4.543, 3.522, 12.925], [6.908, 4.37, 13.163], [9.471, 7.399, 6.944], [5.541, 4.629, 12.303], [7.084, 4.106, 5.786], [5.711, 7.743, 10.609], [8.229, 3.456, 13.369], [4.267, 8.662, 12.738], [7.485, 0.234, 12.832], [10.009, 3.853, 5.531], [5.543, 4.683, 7.934], [0.505, 2.14, 12.049], [9.769, 7.542, 14.095], [7.307, 7.464, 10.436], [5.068, 6.136, 12.628], [0.956, 0.572, 11.97], [2.164, 1.002, 7.924], [4.592, 7.415, 11.765], [2.068, 5.464, 8.346], [5.54, 4.488, 10.658], [4.906, 2.518, 9.05], [8.35, 2.467, 14.669], [8.352, 6.4, 7.576], [6.032, 5.204, 6.46], [10.206, 9.215, 8.717], [9.609, 3.78, 22.269], [2.103, 10.641, 21.65], [9.651, 2.029, 20.193], [5.412, 4.596, 19.096], [7.975, 4.861, 20.235], [4.606, 2.112, 17.492], [3.546, 9.041, 22.098], [10.432, 10.1, 12.73], [7.652, 1.045, 16.766], [6.797, 10.097, 17.802], [10.188, 9.125, 23.913], [6.034, 4.048, 20.926], [2.134, 2.046, 23.575], [3.315, 2.005, 21.912], [7.218, 0.44, 14.765], [5.226, 6.095, 21.14], [4.481, 4.107, 17.385], [4.363, 3.823, 22.065], [8.92, 1.862, 22.064], [9.88, 10.687, 19.616], [0.453, 8.737, 16.203], [7.044, 5.197, 22.809], [6.107, 0.451, 21.073], [2.377, 2.275, 19.948], [10.0, 7.475, 22.028], [7.446, 8.188, 23.84], [6.171, 7.061, 22.888], [4.354, 6.236, 17.409], [10.114, 10.616, 21.774], [1.738, 3.997, 21.775], [2.215, 9.093, 23.729], [7.072, 2.4, 21.394], [3.99, 7.566, 15.046], [0.86, 7.367, 23.488], [1.957, 7.257, 21.79], [1.598, 5.502, 14.584], [4.603, 6.812, 19.343], [2.857, 5.578, 20.002], [2.126, 5.472, 23.798], [1.095, 4.915, 16.455], [1.241, 6.335, 18.012], [5.037, 4.139, 15.494], [9.194, 2.496, 16.655], [2.308, 10.458, 17.864], [8.954, 5.685, 22.03], [9.843, 5.762, 15.746], [1.447, 4.099, 19.628], [3.167, 2.46, 14.873], [1.232, 7.213, 19.75], [3.257, 5.618, 22.089], [0.746, 3.829, 23.469], [3.302, 8.214, 19.99], [8.616, 8.984, 22.435], [10.13, 1.864, 23.757], [3.698, 1.13, 18.805], [10.586, 5.61, 20.367], [8.407, 8.927, 17.591], [7.613, 10.778, 22.433], [5.491, 7.531, 16.267], [10.15, 5.655, 23.81], [7.901, 3.708, 17.556], [5.63, 8.833, 21.651], [7.729, 7.419, 21.306], [5.682, 1.689, 14.502], [4.176, 7.208, 23.15], [4.542, 0.465, 22.336], [7.909, 10.217, 19.793], [6.095, 9.532, 16.013], [8.948, 7.584, 16.092], [6.056, 7.951, 18.388], [7.169, 6.938, 15.592], [0.922, 10.714, 23.363], [8.922, 9.643, 14.988], [8.76, 6.397, 18.039], [0.953, 10.298, 16.807], [10.276, 3.909, 10.22], [7.764, 6.494, 11.625], [9.235, 5.301, 11.119], [9.467, 4.56, 13.236], [8.147, 7.837, 19.344], [2.412, 0.632, 12.715], [5.297, 10.412, 19.155], [2.595, 0.914, 14.407], [10.537, 5.922, 13.933], [1.753, 8.522, 13.827], [10.37, 8.695, 19.586], [0.315, 3.19, 15.878], [4.86, 2.019, 20.375], [1.795, 6.052, 11.147], [1.025, 0.54, 15.183], [8.767, 4.753, 18.657], [0.358, 6.444, 12.096], [10.242, 0.815, 17.668], [2.511, 3.987, 17.741], [10.581, 9.181, 14.234]]}, "run_times": ["melt and quench of 2 cells with the learned potential PET-MAD, 64 runs (167 atoms): 2,345 to 8,513 s each on 4 vCPUs (AMD EPYC, Intel Xeon).", "r²SCAN relaxation, 126 runs (167 atoms): 116 to 744 s each on 16 vCPUs (AMD EPYC, Intel Xeon).", "HSE06 single point, 4 runs (167 atoms): 436 to 985 s each on 16 vCPUs (AMD EPYC, Intel Xeon).", "r²SCAN relaxation (167 atoms): 988 s on 16 vCPUs (Intel Xeon)."]}